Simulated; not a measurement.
{"formula": "Zr5FeAu2", "space_group": "Pbam", "property": "relaxed structure and formation energy", "method": {"name": "r²SCAN", "program": "our DFT code", "known_error": "On magnetic metals in our tests, it missed measured formation enthalpies by 0.08 eV per atom and volumes by 2% on average. Its competing phases and elements may have used any of our builds. Put on one zero, their energies agreed within 0.13 meV per atom in nine of ten, but about one magnetic run in fifty ended in another state."}, "notes": ["A learned potential took the relaxation's first steps, and DFT finished it. No distortion of lower symmetry was looked for, except any that an order of spins or orbitals brings, so the crystal may be unstable against one.", "The values with spin–orbit coupling rest on a further run, with no atom moved and the spins started along c. All the others leave it out. In our tests on six compounds, our DFT code and VASP differed by 0.01 eV per atom on average in the coupling's effect on the formation energy.", "The hull is built from a list of measured and predicted phases of these elements, in the same method. Most of those were relaxed by a learned potential and then loosely by DFT, which in a few left the potential's cell as it was.", "In our tests the cohesive energies of 22 transition metals missed by 0.4 eV per atom on average, and a compound carries its elements' errors in proportion.", "The states at the Fermi level are averaged over about 0.1 eV.", "A label such as Zr1 counts that element's sites, in the structure's order.", "The formation energy is relative to ω-Zr (lower in r²SCAN than its usual form), ferromagnetic bcc Fe and fcc Au.", "Our list of phases has no other structure of this formula, so none was compared.", "r²SCAN puts the magnetic metals Cr, Fe and Co too low in energy beside many of their compounds, so one that has been made can seem unstable, most of all where that element is among its competing phases. In our tests, the formation energies of CoSb, Co₂P, Zr₂Co, HfCo₂, FeGe, FeSi and Cr₃Si lay about 0.1 to 0.2 eV per atom above measured ones, but those of Pt's alloys with Cr or Fe (CrPt₃, FePt, FePt₃ and Fe₃Pt) lay about as far below."], "caution": "Some of these results are doubtful; see the notes after them.", "values": {"formation_energy_eV_per_atom": -0.308, "energy_above_hull_meV_per_atom": 77, "cohesive_energy_eV_per_atom": 5.3, "band_gap_eV": 0.0, "states_at_fermi_level_per_eV_per_atom": 0.81, "unenhanced_sommerfeld_coefficient_mJ_per_K2_per_mol_of_atoms": 1.91, "density_g_per_cm3": 9.21, "volume_Å3_per_atom": 20.42, "magnetic_order": "antiferromagnetic", "kind_of_order_is_decided_in_this_method": false, "net_moment_μB_per_formula_unit": 0.0, "formation_energy_with_spin_orbit_eV_per_atom": -0.344, "band_gap_with_spin_orbit_eV": 0.0, "states_at_fermi_level_with_spin_orbit_per_eV_per_atom": 0.82, "dimensions_of_bonding": 3, "is_polar": false, "nearest_neighbours_Å": {"Zr–Fe": 2.33, "Zr–Au": 2.79}, "neighbours": {"Zr1": "4 Au at 2.79 Å and 8 Zr (6 at 3.28 and 2 at 3.35 Å)", "Zr2": "1 Fe at 2.33 Å, 4 Au (2 at 2.99 and 2 at 3.04 Å) and 10 Zr at 3.28 to 3.79 Å", "Zr3": "2 Fe at 2.65 Å, 3 Au (1 at 2.80, 1 at 2.97 and 1 at 3.13 Å) and 9 Zr at 3.10 to 3.63 Å", "Fe": "6 Zr (2 at 2.33 and 4 at 2.65 Å, the nearest two 180° apart) [octahedron, uneven bonds, angles 72 to 108°]", "Au": "9 Zr at 2.79 to 3.13 Å"}, "shortest_distances_of_other_pairs_Å": {"Au–Au": 3.55}, "lowest_mixture_of_other_formulas": [{"formula": "Zr2Au", "space_group": "I4/mmm", "share_of_atoms": 0.562, "formation_energy_eV_per_atom": -0.452, "structure_is_from": "the Materials Project"}, {"formula": "Zr3Au", "space_group": "Pm-3n", "share_of_atoms": 0.25, "formation_energy_eV_per_atom": -0.375, "structure_is_from": "the Materials Project"}, {"formula": "ZrFe2", "space_group": "Fd-3m", "share_of_atoms": 0.188, "formation_energy_eV_per_atom": -0.199, "structure_is_from": "the Materials Project"}], "energy_above_that_mixture_meV_per_atom": 77}, "structure": {"cell": {"a": 7.299, "b": 10.41, "c": 4.3}, "sites": [["Zr", "2a", 0, 0, 0], ["Zr", "4g", 0.1416, 0.2993, 0], ["Zr", "4h", 0.1795, 0.5792, 0.5], ["Fe", "2c", 0, 0.5, 0], ["Au", "4h", 0.0679, 0.8362, 0.5]], "relaxed_in": "r²SCAN", "before_relaxation": {"source": "a calculated one from the Alexandria database", "space_group": "Pbam", "cell": {"a": 7.238, "b": 10.633, "c": 4.294}, "sites": [["Zr", "2a", 0, 0, 0], ["Zr", "4g", 0.1406, 0.295, 0], ["Zr", "4h", 0.1802, 0.5757, 0.5], ["Fe", "2c", 0, 0.5, 0], ["Au", "4h", 0.0724, 0.8337, 0.5]]}}, "notes_on_the_results": {"notes": ["The magnetic order is undecided, since the lowest states are too close to rank with confidence. DFT often gives a metal weak moments that the real one lacks, so this one's may not be real."]}, "run_times": {"relaxation_and_ground_state": ["The learned potential PET-OMat, first guess at the structure, which DFT may not use (16 atoms): 11 s on 4 vCPUs (AMD EPYC).", "Our DFT code, r²SCAN single point, 4 runs (16 atoms): from 25 s (144 k-points, light settings) to 1.7 min (36 k-points, spin-polarised) on 4 vCPUs (Intel Xeon), summing to 3.6 min.", "Our DFT code, r²SCAN single point, 25 runs: from 11 s (16 atoms, 126 k-points, spin-polarised, light settings) to 3.6 min (32 atoms, 72 k-points, spin-polarised, light settings) on 16 vCPUs, summing to 26 min.", "Our DFT code, r²SCAN relaxation, 9 runs (16 atoms): from 32 s (120 k-points, 6 steps) to 1.9 min (126 k-points, spin-polarised, 8 steps) on 16 vCPUs, summing to 9.8 min.", "Our DFT code, r²SCAN single point with band energies (16 atoms, 270 k-points, bands at 216 k-points, spin-polarised): 56 s on 16 vCPUs (AMD EPYC).", "Our DFT code, r²SCAN single point with density of states (16 atoms, 72 k-points, 576-point k-mesh for the density of states, spin-polarised): 71 s on 16 vCPUs (Intel Xeon).", "Our DFT code, r²SCAN+SOC single point with density of states (16 atoms, 72 k-points, 576-point k-mesh for the density of states): 4.5 min on 16 vCPUs (Intel Xeon).", "Together these used 11 vCPU-hours."]}}